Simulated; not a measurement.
{"formula": "NaLi2RuF6", "space_group": "R3", "property": "effective masses", "method": {"name": "r²SCAN without spin–orbit coupling or phonons, as the bare bands' conductivity masses, averaged over each edge's carriers at 300 K", "program": "The DFT code and BoltzTraP2 26.3.1"}, "notes": ["A carrier's mass is the harmonic mean over directions.", "The distance to the next band is the least at one k-point, among the states within 0.1 eV of the edge.", "A density-of-states mass is that of one band with both spins which would hold as many carriers.", "The moments are held in their order, which a real crystal may have lost at 300 K. Another order, even of nearly the same energy, can halve or double a heavy mass.", "Values are capped at 50 mₑ. A heavier mass is only rough, and the interpolation's noise can make it far too light.", "Coordinates of k are in the reciprocal axes of the conventional cell.", "The remaining notes are on the crystal's structure and ground state.", "r²SCAN can choose the wrong magnetic order, or give one to a crystal that really has none."], "caution": "Some of these results are doubtful; see the notes after them.", "structure": {"cell": {"a": 5.216, "c": 14.4}, "sites": [["Na", "3a", 0, 0, 0], ["Li", "3a", 0, 0, 0.204], ["Li", "3a", 0, 0, 0.7227], ["Ru", "3a", 0, 0, 0.5103], ["F", "9b", 0.0016, 0.3326, 0.1049], ["F", "9b", 0.0461, 0.6941, 0.2614]], "relaxed_in": "r²SCAN", "starting_structure": "a calculated one from the Alexandria database"}, "values": {"electron_mass_mₑ": "over 50", "electron_masses_by_direction_mₑ": {"in the ab plane": "over 50", "along c": "over 50"}, "electron_density_of_states_mass_mₑ": 34, "effective_density_of_conduction_states_at_300_K_per_cm3": 5e+21, "conduction_bottom_at": "Γ", "distance_to_the_next_conduction_band_of_its_spin_eV": 1.85, "distance_to_the_conduction_bottom_of_the_other_spin_eV": 1.55, "hole_mass_mₑ": "over 50", "hole_masses_by_direction_mₑ": {"in the ab plane": "over 50", "along c": "over 50"}, "hole_density_of_states_mass_mₑ": 30, "effective_density_of_valence_states_at_300_K_per_cm3": 4.1e+21, "valence_top_at": "zone-boundary point k = (0, 0, 1.5)", "distance_to_the_next_valence_band_of_its_spin_eV": 0.0, "distance_to_the_valence_top_of_the_other_spin_eV": 0.41}, "ground_state": {"method": "r²SCAN", "program": "dft", "energy_above_hull_meV_per_atom": 58, "magnetic_order": "ferromagnetic", "kind_of_order_is_decided_in_this_method": false}, "notes_on_the_results": {"notes": ["Electrons, whose edge lies at Γ: 640 mₑ in the ab plane and 150 along c, with a harmonic mean of 300. Their density-of-states mass, that of one band with both spins which would hold as many carriers as all their valleys do, is 34.0 mₑ. At the edge's own wavevector, the next band of its spin lies 2.05 eV higher. Among the states within 0.1 eV of the edge, that vertical distance falls to about 1.85 eV. The other spin's edge lies about 1.55 eV higher.", "Holes, whose edge lies at the zone-boundary point k = (0, 0, 1.5): 58 mₑ in the ab plane and 140 along c, with a harmonic mean of 71. Their density-of-states mass, that of one band with both spins which would hold as many carriers as all their valleys do, is 29.8 mₑ. Two bands of one spin meet at the edge, to within 5 meV. The other spin's edge lies about 0.41 eV lower.", "HSE06 puts the conduction bottom at zone-boundary point k = (0.5, 0, 0.5), so the electrons' masses may differ from these.", "The gap of these bands, 0.90 eV, is well under HSE06's, 2.81, so their edges may be other states than the real ones, or have other shapes.", "The remaining notes are on the crystal's structure and ground state.", "The magnetic order is undecided, since the lowest states are too close to rank with confidence.", "Without a U, the gap in r²SCAN of a compound with moments on an open d shell can be several times too narrow.", "The ground state leaves out spin–orbit coupling, which is strong on Ru, and can change or remove the moments, and with them the order and any gap."], "on_the_method": {"known_error": "We have no test on magnets or on bands as narrow as its electrons' and holes', whose masses depend strongly on the functional, and whose real carriers often hop as small polarons."}}, "run_times": {"this_property": ["r²SCAN single point with band energies, 5 runs (10 atoms, 392 k-points, spin-polarised): from 8 s (bands at 40 k-points) to 31 s (bands at 320 k-points) on 16 vCPUs (Intel Xeon), summing to 94 s.", "BoltzTraP2, band interpolation and Boltzmann transport (10 atoms, 5 bands, 78 irreducible k-points): 8 s on 4 vCPUs (AMD EPYC).", "Together these used 26 vCPU-minutes."]}}